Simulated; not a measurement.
{"formula": "Fe15GaGe4", "space_group": "P4/mmm", "property": "magnetic ground state among collinear orders", "method": {"name": "r²SCAN", "program": "dft", "known_error": "On metals of V to Ni other than oxides and halides in our tests, it told rightly whether a magnet has a net moment or is an antiferromagnet in 82 of 96, made strong magnets' net moments 14% too large on average, and gave moments to 13 of 22 that have no magnetic order. Its competing phases and elements may have used one too. Put on one zero, their energies agreed within 0.13 meV per atom in nine of ten, but about one magnetic run in fifty ended in another state."}, "notes": ["The moments are spins alone, and a site's is that within a sphere whose radius is about 0.4 of its atom's shortest bond.", "A label such as Fe1 counts that element's sites, in the structure's order.", "The polarisation is averaged over about 0.1 eV.", "Moments that are too large can reverse the polarisation's sign, as they do in iron.", "In our tests r²SCAN made most magnetic metals' net moments too large, a few by over half. A weak moment can be several times too large, and even a large one may not be real."], "caution": "Some of these results are doubtful; see the notes after them.", "structure": {"cell": {"a": 3.659, "c": 18.276}, "sites": [["Fe", "1a", 0, 0, 0], ["Fe", "2e", 0, 0.5, 0.5], ["Fe", "2g", 0, 0, 0.1996], ["Fe", "2g", 0, 0, 0.3992], ["Fe", "4i", 0, 0.5, 0.0996], ["Fe", "4i", 0, 0.5, 0.2992], ["Ga", "1c", 0.5, 0.5, 0], ["Ge", "2h", 0.5, 0.5, 0.1992], ["Ge", "2h", 0.5, 0.5, 0.3996]], "relaxed_in": "r²SCAN", "starting_structure": "a calculated one from the Alexandria database"}, "values": {"magnetic_order": "ferromagnetic", "kind_of_order_is_decided_in_this_method": true, "net_moment_μB_per_formula_unit": 38.26, "magnetisation_T": 1.82, "site_moments_μB": {"Fe1": 2.68, "Fe2": 2.74, "Fe3": 2.67, "Fe4": 2.73, "Fe5": 2.67, "Fe6": 2.71, "Ga": -0.17, "Ge1": -0.15, "Ge2": -0.14}, "spin_polarisation_at_fermi_level_percent": 18, "list_of_orders": [{"order": "parallel spins", "energy_meV_per_magnetic_atom": 0}, {"order": "spins opposed in none of the Fe3–Fe6 pairs at 2.58 Å, half of the Fe1–Fe5 pairs at 2.58 Å, none of the Fe4–Fe6 pairs at 2.59 Å, none of the Fe2–Fe2 pairs at 2.59 Å and none of the Fe2–Fe4 pairs at 2.60 Å", "energy_meV_per_magnetic_atom": 40}, {"order": "spins opposed in none of the Fe3–Fe6 pairs at 2.58 Å, none of the Fe1–Fe5 pairs at 2.58 Å, none of the Fe4–Fe6 pairs at 2.59 Å, none of the Fe2–Fe2 pairs at 2.59 Å and all of the Fe2–Fe4 pairs at 2.60 Å", "energy_meV_per_magnetic_atom": 54}, {"order": "spins opposed in all of the Fe3–Fe6 pairs at 2.58 Å, none of the Fe1–Fe5 pairs at 2.58 Å, none of the Fe4–Fe6 pairs at 2.59 Å, none of the Fe2–Fe2 pairs at 2.59 Å and none of the Fe2–Fe4 pairs at 2.60 Å", "energy_meV_per_magnetic_atom": 120}]}, "ground_state": {"method": "r²SCAN", "program": "dft", "energy_above_hull_meV_per_atom": 0}, "notes_on_the_results": {"notes": ["By their coarse meshes of k-points, the list's energies can be several meV off.", "This is the lowest state found from 46 collinear starts. The list's distances and energies, per Fe, are from rougher runs with fewer k-points, on the structure relaxed from parallel spins. With the two compared states relaxed and with the full k-points, the best other state of short period lies 45 meV per Fe higher. An order that turns over less often, as with two layers up and two down, lies closer to parallel spins, at +37 meV per Fe with the full k-points, but isn't counted as the best other state. The list leaves out further states, from +59 up."]}}